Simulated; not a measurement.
{"formula": "MnAmSbO6", "space_group": "P-31c", "property": "electric field gradients and quadrupole couplings", "method": {"name": "r²SCAN+U (U = 1.7 eV on Mn)", "program": "dft", "known_error": "In our tests on 74 crystals, none a known magnet or with a U, 83 quadrupole couplings lay typically 10% from the measured ones, but small ones can be far off, and in four salts with nearly degenerate d orbitals Fe's Mössbauer splittings were mostly 1.6 to 3 times too large."}, "notes": ["The gradients are for atoms at rest. Vzz is the tensor's principal value of largest size. A coupling is the size of eQVzz/h, for the isotope's tabulated quadrupole moment Q (Stone, IAEA, INDC(NDS)-0833, 2021).", "Spin–orbit coupling is left out, which can move the gradients at and beside Am and Sb. In our tests it moved some heavy elements' by next to nothing, and Bi's in Bi₂Se₃ by over half.", "The remaining notes are on the crystal's structure and ground state.", "Nearly all the compounds of Am from which the hull is built are copies of like elements' compounds, so a missing competing phase is likelier than usual.", "A partly filled 5f shell has several states in r²SCAN, and a calculation can end in one that is up to 0.1 eV per atom above the lowest, with another gap and another ranking of the magnetic orders. In our tests against measurement, r²SCAN bound trivalent americium too weakly, by about 0.8 eV for each Am atom, and tetravalent by 0.4. So it can make americium divalent where it really isn't.", "The ground state's moments on americium are the spins alone, without the orbital moments that spin–orbit coupling brings. In trivalent americium, the usual kind, the orbital moment cancels the spin, so americium may really have no moment.", "r²SCAN puts the filled 5f levels of americium too high and the empty ones too low, so the real gap may be much wider than r²SCAN's, as it was by 1.5 to 2 eV in our tests of three dioxides.", "The ground state's two gaps alone don't show whether spin–orbit coupling has inverted the bands.", "With spin–orbit coupling a gap in r²SCAN+U is usually too narrow, unless the bands are inverted, so it needn't be nearer the real one than the gap without.", "r²SCAN+U can choose the wrong magnetic order, or give one to a crystal that really has none."], "caution": "The crystal's structure or ground state is in some doubt; see the notes after the results.", "values": {"sites": {"Mn": {"Vzz_1e21_V_per_m2": 0.39, "asymmetry": 0.46, "isotope": "55Mn", "quadrupole_coupling_size_MHz": 3.15, "highest_NQR_line_MHz": 0.909}, "Am": {"Vzz_1e21_V_per_m2": null}, "Sb": {"Vzz_1e21_V_per_m2": 4.18, "asymmetry": 0.22, "Vzz_axis": "at 60° to its shortest bond (to O)", "isotope": "121Sb", "quadrupole_coupling_size_MHz": 54.8, "highest_NQR_line_MHz": 16.3}, "O": {"Vzz_1e21_V_per_m2": -8.31, "asymmetry": 0.53, "isotope": "17O", "quadrupole_coupling_size_MHz": 5.14, "highest_NQR_line_MHz": 1.47}}}, "structure": {"cell": {"a": 5.113, "c": 10.132}, "sites": [["Mn", "2c", "1/3", "2/3", 0.25], ["Am", "2b", 0, 0, 0], ["Sb", "2d", "2/3", "1/3", 0.25], ["O", "12i", 0.0099, 0.3724, 0.1435]], "relaxed_in": "r²SCAN+U (U = 1.7 eV on Mn)", "starting_structure": "a guess, made by putting other elements into another crystal's structure, with its cell estimated from like compounds, by learned potentials and a fit to DFT's volumes"}, "ground_state": {"method": "r²SCAN+U", "program": "dft", "energy_above_hull_meV_per_atom": 18, "magnetic_order": "ferromagnetic"}, "notes_on_the_results": {"notes": ["In 10²¹ V/m², Vzz comes out as −20.1 (asymmetry 0.62) at Am. That isn't given as a value, since the f shell may be partly filled, and this calculation can't be relied on for which of its orbitals are filled.", "By Löwdin's projections, Sb's p orbital along the axis of Vzz holds 0.57 electrons, and the two across it 0.59 each on average. These counts move charge from anions to cations, so they compare only between sites with like neighbours, and to about 0.03 electron. In our tests an imbalance of under 0.2 electron followed the gradient poorly.", "The gradients are those of the magnetic state, whose order, uneven filling of the orbitals or slight distortion can give a site a gradient or an asymmetry that the structure's symmetry forbids. Where it makes a site's atoms differ, the largest is given. Vzz runs from −8.31 to −7.80 at O. An NQR line leaves out the hyperfine field of that order, which would split it.", "The remaining notes are on the crystal's structure and ground state.", "A distortion to a lower symmetry strains the crystal by up to 0.8% and shifts atoms by up to 0.03 Å, which is averaged out in the structure that is given.", "The electrons with a U may settle in several states, and this is the lowest that a search found in this cell."]}, "run_times": {"this_property": ["r²SCAN+U single point with electric field gradients (18 atoms, 180 k-points, spin-polarised): 37 s on 16 vCPUs (AMD EPYC).", "r²SCAN+U single point (18 atoms, 180 k-points, spin-polarised): 43 s on 16 vCPUs (AMD EPYC).", "Together these used 21 vCPU-minutes."]}}